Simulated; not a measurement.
{"material": "amorphous La₀.₈Ta₀.₂O₁.₇ on Si", "family": "amorphous insulators on silicon, germanium and other cubic channels", "design": {"channel": "Si", "host": "La", "guest": "Ta", "share": 0.2, "nitrogen": 0}, "what": "one cell of amorphous La₀.₈Ta₀.₂O₁.₇", "formula": "La27Ta7O58", "method": "Quenched from the melt with the learned potential PET-MAD, which also gave the vibrations, and relaxed with its cell in r²SCAN (our DFT code). The gap with vibrations is from one snapshot, so its difference from the gap at rest is noisy. A gap is at Γ. It passes over one filled level for every 20 anions, and up to as many empty ones that are spread over fewer than ten atoms. The optical permittivity is from r²SCAN in VASP.", "check_against_measurements": {"summary": "This method failed its check, against internal photoemission from one group on 12 channels and photoemission from seven groups on silicon. Between channels, a change in the insulator's conduction edge over the channel's valence edge was 0.68 eV off (root mean square), where 0.5 was allowed and predicting no change gives 0.70. A change of insulator was 0.69 eV off for electrons, against 0.64, and 0.87 for holes, against 0.92. Without silica, both were about twice as far off as predicting no change. Against internal photoemission, the conduction edges of insulators other than silica lay 0.5 eV too low on silicon, on average, and 0.5 eV too high on germanium. Barriers for holes were 0.7 eV too high on average, and Al₂O₃'s and HfO₂'s on silicon 0.9 to 2.3 eV too high. Nine of the alloy channels weren't compared, SiGe among them. The channel's gap, which the barrier for electrons subtracts, is unchecked, as are the density, the permittivity and the bonds.", "properties": {}}, "caveats": ["By our own rule, a cell is partly crystallised if its cations' strongest Bragg peak is over half a perfect crystal's. Glassy ones have 0.15 to 0.4 of it, and some lie between.", "The hybrid's gaps of these glasses can miss those of real films by about 2 eV either way. Silica's is 9.9 eV against a measured 8.9 (Afanas'ev and Stesmans, 2000)."], "quench_ps": 14.1, "partly_crystallised": true, "density_g_cm3": 6.868, "optical_permittivity_zz": 4.486, "gap_ev": {"r2scan": 4.114, "hse06": 5.17, "dielectric_dependent_pbe0": 5.683, "dielectric_dependent_pbe0_with_vibrations": 5.408}, "cations": {"La": {"anions_around": 7.074, "median_bond_angstrom": 2.481}, "Ta": {"anions_around": 6.0, "median_bond_angstrom": 2.01}}, "largest_force_left_ev_angstrom": 0.062, "structure_from_learned_potential": {"lattice_angstrom": [[11.296, 0.0, 0.0], [0.0, 11.296, 0.0], [0.0, 0.0, 11.296]], "sites_fractional": [["La", 0.5986, 0.9365, 0.7673], ["O", 0.8651, 0.6124, 0.8574], ["O", 0.6493, 0.8073, 0.1803], ["La", 0.9753, 0.5266, 0.3521], ["Ta", 0.4017, 0.7182, 0.6079], ["O", 0.743, 0.9468, 0.6149], ["La", 0.7347, 0.9968, 0.2037], ["O", 0.4909, 0.8779, 0.5947], ["O", 0.1897, 0.9883, 0.4293], ["O", 0.342, 0.7413, 0.4308], ["O", 0.893, 0.68, 0.0874], ["La", 0.649, 0.5701, 0.8183], ["O", 0.2195, 0.0473, 0.0014], ["O", 0.0981, 0.6981, 0.7997], ["Ta", 0.5324, 0.4202, 0.0604], ["La", 0.2475, 0.4021, 0.5301], ["O", 0.9153, 0.2986, 0.8633], ["La", 0.4654, 0.2315, 0.3525], ["La", 0.145, 0.796, 0.4692], ["O", 0.5452, 0.6649, 0.5237], ["O", 0.8961, 0.4433, 0.1797], ["La", 0.489, 0.2814, 0.7016], ["O", 0.2943, 0.3619, 0.7286], ["O", 0.9806, 0.9458, 0.5464], ["O", 0.1416, 0.4073, 0.3476], ["O", 0.6119, 0.4244, 0.2286], ["O", 0.4782, 0.4425, 0.8979], ["La", 0.8824, 0.3498, 0.6546], ["La", 0.6498, 0.4918, 0.4957], ["Ta", 0.7252, 0.0768, 0.4911], ["La", 0.2733, 0.0024, 0.2346], ["O", 0.8573, 0.1198, 0.3842], ["O", 0.9005, 0.8147, 0.7224], ["O", 0.0632, 0.8462, 0.0139], ["La", 0.0191, 0.0614, 0.0516], ["O", 0.3559, 0.1871, 0.1766], ["O", 0.0992, 0.1456, 0.2221], ["La", 0.3081, 0.6526, 0.1627], ["La", 0.3454, 0.0282, 0.5682], ["La", 0.2214, 0.8633, 0.8702], ["O", 0.7544, 0.6241, 0.3727], ["O", 0.1731, 0.8162, 0.2382], ["O", 0.4703, 0.3828, 0.5089], ["La", 0.9657, 0.4767, 0.9869], ["O", 0.4329, 0.0118, 0.3672], ["O", 0.7043, 0.9293, 0.4026], ["O", 0.1535, 0.3796, 0.9678], ["O", 0.9668, 0.7469, 0.3306], ["O", 0.5959, 0.9858, 0.046], ["La", 0.4227, 0.1054, 0.9757], ["La", 0.7409, 0.2067, 0.919], ["O", 0.845, 0.1393, 0.6196], ["O", 0.8076, 0.0056, 0.8445], ["O", 0.3314, 0.1174, 0.7667], ["O", 0.6551, 0.7791, 0.9138], ["O", 0.2953, 0.2088, 0.4691], ["O", 0.6701, 0.3876, 0.7053], ["La", 0.7188, 0.6087, 0.1734], ["Ta", 0.5347, 0.8192, 0.0426], ["La", 0.8633, 0.8118, 0.9313], ["La", 0.7866, 0.2903, 0.2565], ["O", 0.2783, 0.6902, 0.9756], ["O", 0.5739, 0.1317, 0.8255], ["O", 0.4339, 0.8924, 0.9185], ["O", 0.0076, 0.6527, 0.5485], ["O", 0.5239, 0.6421, 0.0695], ["O", 0.0961, 0.6065, 0.1638], ["O", 0.5642, 0.26, 0.0481], ["O", 0.0777, 0.2666, 0.6062], ["O", 0.9162, 0.9155, 0.1594], ["O", 0.2711, 0.836, 0.6491], ["La", 0.1523, 0.2315, 0.7993], ["La", 0.8211, 0.7709, 0.5035], ["La", 0.2048, 0.3255, 0.1654], ["Ta", 0.0243, 0.7664, 0.1702], ["O", 0.83, 0.157, 0.097], ["O", 0.3796, 0.447, 0.1343], ["O", 0.6933, 0.468, 0.0008], ["O", 0.4613, 0.6704, 0.7584], ["O", 0.0437, 0.0302, 0.7878], ["O", 0.0323, 0.4799, 0.7342], ["La", 0.519, 0.8279, 0.3684], ["La", 0.285, 0.5425, 0.8334], ["O", 0.5832, 0.1357, 0.5605], ["La", 0.0564, 0.1412, 0.4391], ["O", 0.8394, 0.3845, 0.4426], ["Ta", 0.971, 0.6322, 0.7159], ["Ta", 0.9106, 0.9902, 0.6942], ["O", 0.6493, 0.1515, 0.3393], ["O", 0.413, 0.8413, 0.1644], ["O", 0.286, 0.5932, 0.6191], ["O", 0.799, 0.5927, 0.6365]]}, "structure_after_r2scan": {"lattice_angstrom": [[11.62, 0.443, 0.053], [0.443, 11.177, 0.031], [0.053, 0.031, 11.085]], "sites_fractional": [["La", 0.5892, 0.953, 0.7525], ["O", 0.8699, 0.6066, 0.8488], ["O", 0.6447, 0.8062, 0.1776], ["La", 0.9725, 0.5261, 0.349], ["Ta", 0.3955, 0.7146, 0.6033], ["O", 0.7515, 0.9399, 0.6184], ["La", 0.7241, 0.9992, 0.1973], ["O", 0.4805, 0.8772, 0.597], ["O", 0.1833, 0.0114, 0.425], ["O", 0.3401, 0.7506, 0.4221], ["O", 0.9083, 0.67, 0.0885], ["La", 0.6362, 0.5696, 0.8298], ["O", 0.209, 0.0553, 0.9899], ["O", 0.1089, 0.6746, 0.8019], ["Ta", 0.5305, 0.43, 0.0769], ["La", 0.207, 0.405, 0.5561], ["O", 0.9219, 0.2831, 0.8703], ["La", 0.4623, 0.2439, 0.344], ["La", 0.1409, 0.81, 0.464], ["O", 0.5411, 0.6646, 0.5166], ["O", 0.9051, 0.4313, 0.1794], ["La", 0.4867, 0.2885, 0.6792], ["O", 0.2924, 0.3562, 0.7442], ["O", 0.9793, 0.9432, 0.541], ["O", 0.1233, 0.3763, 0.367], ["O", 0.618, 0.4466, 0.2351], ["O", 0.4804, 0.444, 0.9102], ["La", 0.8841, 0.3484, 0.6598], ["La", 0.6666, 0.4981, 0.4916], ["Ta", 0.7233, 0.0722, 0.4907], ["La", 0.2653, 0.0098, 0.2279], ["O", 0.8472, 0.1072, 0.3723], ["O", 0.9183, 0.8097, 0.7231], ["O", 0.0576, 0.8441, 0.0058], ["La", 0.003, 0.0651, 0.0406], ["O", 0.341, 0.1917, 0.1699], ["O", 0.0849, 0.1546, 0.2099], ["La", 0.3126, 0.6608, 0.1783], ["La", 0.3339, 0.0368, 0.5645], ["La", 0.2209, 0.8657, 0.8701], ["O", 0.7683, 0.625, 0.3624], ["O", 0.1641, 0.8288, 0.2311], ["O", 0.5303, 0.3699, 0.493], ["La", 0.961, 0.4621, 0.9784], ["O", 0.4249, 0.0248, 0.3636], ["O", 0.7007, 0.9264, 0.4018], ["O", 0.1506, 0.3756, 0.9701], ["O", 0.9694, 0.7575, 0.3304], ["O", 0.5782, 0.9879, 0.0474], ["La", 0.4183, 0.1153, 0.9732], ["La", 0.7262, 0.2299, 0.915], ["O", 0.8398, 0.1377, 0.6147], ["O", 0.8149, 0.0084, 0.847], ["O", 0.3367, 0.1035, 0.7664], ["O", 0.6531, 0.7789, 0.9096], ["O", 0.3384, 0.2428, 0.5108], ["O", 0.6795, 0.3887, 0.7186], ["La", 0.7264, 0.61, 0.1631], ["Ta", 0.5297, 0.8221, 0.0387], ["La", 0.8565, 0.8079, 0.9306], ["La", 0.7812, 0.2928, 0.2545], ["O", 0.2827, 0.6936, 0.9855], ["O", 0.5684, 0.1487, 0.8299], ["O", 0.4299, 0.8956, 0.9161], ["O", 0.0331, 0.6452, 0.5449], ["O", 0.5303, 0.6368, 0.0645], ["O", 0.1114, 0.6036, 0.1857], ["O", 0.5639, 0.2647, 0.0767], ["O", 0.0809, 0.2455, 0.6117], ["O", 0.9015, 0.9104, 0.1443], ["O", 0.2646, 0.8334, 0.6472], ["La", 0.1565, 0.2201, 0.8101], ["La", 0.8337, 0.7718, 0.4999], ["La", 0.1917, 0.3349, 0.1706], ["Ta", 0.0259, 0.766, 0.1661], ["O", 0.8156, 0.1587, 0.0934], ["O", 0.3825, 0.447, 0.1579], ["O", 0.6986, 0.4502, 0.9998], ["O", 0.4536, 0.6642, 0.7581], ["O", 0.0455, 0.024, 0.7844], ["O", 0.0404, 0.4627, 0.7252], ["La", 0.5184, 0.8348, 0.3703], ["La", 0.2888, 0.5414, 0.8421], ["O", 0.583, 0.1145, 0.5754], ["La", 0.0289, 0.1552, 0.428], ["O", 0.8598, 0.3678, 0.4404], ["Ta", 0.9842, 0.6263, 0.7126], ["Ta", 0.9138, 0.9892, 0.6972], ["O", 0.6442, 0.157, 0.3451], ["O", 0.4118, 0.842, 0.1668], ["O", 0.2995, 0.5827, 0.6107], ["O", 0.8266, 0.5877, 0.6189]]}, "run_times": ["r²SCAN and HSE06 on the channel's crystal in our DFT code (8 atoms): 26 s on 16 vCPUs (Intel Xeon).", "melt, quench and vibrations of the glass with PET-MAD, 6 runs (92 atoms): 777 to 932 s each on 4 vCPUs (Intel Xeon).", "r²SCAN relaxation of the glass in our DFT code, 6 runs (92 atoms): 192 to 1,017 s each on 16 vCPUs (AMD EPYC, Intel Xeon).", "levels of the glass in our DFT code, once with HSE06 and twice with dielectric-dependent PBE0, 6 runs (92 atoms): 218 to 322 s each on 16 vCPUs (AMD EPYC).", "melt and quench of the insulator on the channel with PET-MAD, 10 runs (212 atoms): 1,022 to 1,381 s each on 16 vCPUs (AMD EPYC).", "r²SCAN relaxation of the stack in our DFT code, 10 runs (212 atoms): 130 to 277 s each on 16 vCPUs (AMD EPYC, Intel Xeon)."]}